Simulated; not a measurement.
{"formula": "Mg3As2", "space_group": "Ia-3", "property": "point defect", "of": {"defect": "interstitial H"}, "method": {"name": "HSE06 supercell at one k-point, with the atoms held where r²SCAN left them after a search in PBEsol, and corrected for its size", "program": "VASP 6.6.1, with our DFT code for the band gap and the permittivities, and pydefect 0.10.1 for the correction", "known_error": "Hydrogen's levels were 0.09 eV from measured ones on average in eight semiconductors."}, "notes": ["Only its likeliest places were calculated, so a lower one may have been missed. Only the nearest neighbours are listed, so longer bonds may be left out.", "The remaining notes are on the crystal's structure and ground state.", "The gap in r²SCAN is typically 20 to 30% too narrow, by our tests."], "values": {"host_band_gap_eV": 2.05, "stable_charges": [1, -1], "transition_levels": [{"charges": "+1/-1", "above_valence_band_eV": 1.13, "below_conduction_band_eV": 0.92}]}, "structure": {"cell": {"a": 12.362}, "sites": [["Mg", "48e", 0.105, 0.1357, 0.6295], ["As", "8a", 0, 0, 0], ["As", "24d", 0.2722, 0, 0.25]], "relaxed_in": "r²SCAN", "starting_structure": "a calculated one from the Materials Project"}, "ground_state": {"method": "r²SCAN", "program": "our DFT code", "energy_above_hull_meV_per_atom": 0, "magnetic_order": "none"}, "notes_on_the_results": {"notes": ["Charges from +1 to −1 were calculated, in a supercell of 80 atoms whose images lie 12.4 Å apart. There, at one mean-value k-point, away from Γ, VASP relaxed 13 defect structures with PBEsol, and then, with r²SCAN, the best at each charge that the defect held. A relaxation stops, often at its first step in the second functional, once it is predicted to gain under 4 meV more in the first or 8 meV in the second, and that gain is counted. One that runs out of steps may have up to 50 meV left. The size correction (after Kumagai and Oba) uses a static permittivity of 11.7.", "VASP then ran HSE06 on two of the defect's structures and on the perfect cell, with the atoms held. Those are the states that were stable in r²SCAN or might become so, and the hybrid hasn't tested any other charge. The valence-band top is the perfect cell's highest level, moved by r²SCAN's step from its k-point to the true top, and the gap of 2.1 eV is HSE06's by our DFT code.", "As the Fermi level rises through the gap, the defect's charge goes from +1 to −1. (+1/−1) lies 1.13 eV above the valence-band top and 0.92 eV below the conduction-band bottom. It takes more than one electron at once (negative U), and there the charge 0 lies 0.89 eV higher by a hydrogen-like estimate.", "Counting from the valence-band top, the study from r²SCAN's energies, in the same gap, has (+1/−1) at 1.10 eV.", "At a charge of +1, it has 1 As at 1.56 Å. At a charge of −1, it has 2 Mg at 1.92 Å."]}, "run_times": {"this_property": ["Our DFT code, r²SCAN single point (40 atoms, 3×3×3 k-mesh): 24 s on 4 vCPUs (Intel Xeon).", "Our DFT code, HSE06 single point (40 atoms, 2×2×2 k-mesh): 64 s on 32 vCPUs (Intel Xeon).", "Our DFT code, r²SCAN single point with band energies (40 atoms, 3×3×3 k-mesh, bands at 4 k-points): 10 s on 16 vCPUs (Intel Xeon).", "Our DFT code, r²SCAN DFPT Γ-point phonons, permittivity and Born charges with their ground state (40 atoms, 3×3×3 k-mesh, further k-points of its own for the field's response): 2.6 min on 16 vCPUs (AMD EPYC).", "pydefect, finite-size charge corrections, 15 runs: 2 to 3 s each on 4 vCPUs (AMD EPYC), summing to 37 s.", "Its runs, timed or not, include those on the perfect crystal, and the semilocal search for the defect's structures."]}}